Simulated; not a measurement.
{"material": "amorphous Si₅₈Ba₂₆Zr₁₆ oxide", "nominal_atomic_percent": {"Ba": 9.49, "O": 63.5, "Si": 21.17, "Zr": 5.84}, "how_its_cells_were_made": "The learned potential PET-MAD-S 1.6 cooled 6 melts of about 99 atoms (starting temperature 3800 to 4400 K) at 83 to 96 K/ps, with its pressure corrected to DFT's, to 45% of their starting temperature, and then to 300 K in a few ps. VASP, in r²SCAN+rVV10 without spin, then relaxed each glass's atoms and volume at 0 K. Springs kept the hot anions from pairing. So fast a quench leaves more disorder than a real glass has, and the composition may really crystallise or unmix.", "cell": "Number 3 of 6. One cell's values scatter about the glass's.", "atoms_in_the_cell": {"Ba": 9, "O": 63, "Si": 21, "Zr": 6}, "structure": {"method": "A learned potential's quench, last relaxed in r²SCAN+rVV10 by our DFT code.", "cubic_cell_side_angstrom": 11.41, "positions_angstrom": {"Ba": [[6.16, 10.85, 5.83], [0.69, 2.94, 4.93], [9.01, 6.17, 4.95], [9.97, 2.69, 1.25], [2.25, 4.4, 0.59], [8.11, 10.98, 10.68], [0.73, 8.64, 11.11], [2.38, 5.68, 7.96], [5.37, 1.91, 1.89]], "O": [[9.58, 3.5, 4.7], [8.95, 2.42, 7.6], [5.38, 1.73, 10.35], [11.11, 4.61, 11.34], [3.58, 8.71, 0.42], [5.83, 8.68, 1.71], [1.95, 7.51, 5.98], [11.0, 8.5, 2.24], [1.24, 6.57, 1.89], [8.92, 1.99, 10.32], [11.38, 9.09, 5.14], [9.23, 7.94, 8.44], [1.91, 10.86, 10.14], [6.8, 3.84, 6.55], [8.0, 9.38, 6.48], [1.34, 3.44, 7.56], [10.65, 10.66, 10.24], [2.97, 1.86, 9.1], [7.91, 1.12, 1.96], [0.92, 0.23, 4.68], [11.4, 6.52, 4.04], [6.71, 6.03, 9.87], [6.88, 8.99, 8.85], [0.49, 1.12, 8.63], [4.72, 4.21, 9.07], [4.37, 3.84, 5.08], [4.02, 6.38, 4.07], [10.61, 6.2, 6.82], [7.25, 6.91, 7.04], [4.51, 7.96, 9.46], [5.9, 4.0, 0.0], [6.4, 5.45, 4.6], [7.06, 3.38, 9.09], [1.09, 2.32, 2.18], [1.22, 11.02, 1.82], [9.76, 6.13, 2.13], [7.33, 5.85, 1.08], [9.94, 11.16, 2.88], [5.24, 10.77, 0.09], [0.33, 8.39, 7.83], [4.78, 8.95, 4.42], [4.09, 4.12, 2.45], [2.13, 4.86, 4.15], [3.04, 1.25, 0.62], [8.3, 8.26, 1.56], [2.49, 6.68, 10.47], [6.63, 2.71, 4.36], [4.12, 10.51, 2.4], [2.31, 1.27, 6.63], [7.39, 10.26, 3.13], [0.5, 1.32, 11.31], [5.14, 8.67, 6.95], [1.9, 10.07, 6.66], [4.8, 5.96, 6.87], [9.34, 4.49, 9.35], [8.32, 0.69, 4.7], [4.72, 10.57, 8.75], [11.2, 6.42, 9.36], [4.82, 6.4, 0.25], [7.11, 7.8, 3.97], [3.47, 11.14, 4.82], [9.4, 6.66, 11.05], [2.25, 9.03, 3.57]], "Si": [[5.67, 3.23, 9.96], [8.67, 6.75, 1.07], [11.18, 6.91, 2.48], [10.62, 7.2, 8.01], [8.69, 2.99, 9.1], [1.76, 1.99, 8.04], [5.99, 3.99, 5.1], [1.52, 1.1, 1.22], [3.85, 7.41, 10.83], [3.72, 4.73, 3.86], [5.24, 9.07, 8.51], [0.96, 8.77, 6.37], [4.71, 9.68, 1.13], [2.1, 11.37, 5.73], [7.14, 8.71, 2.67], [3.62, 9.85, 3.8], [6.21, 5.62, 11.33], [10.27, 5.44, 10.29], [8.4, 0.15, 3.15], [0.46, 0.26, 10.02], [7.86, 8.34, 7.65]], "Zr": [[1.98, 6.95, 4.06], [8.34, 2.48, 5.65], [0.18, 10.17, 3.36], [3.77, 0.36, 10.18], [6.24, 5.28, 8.02], [5.54, 7.25, 5.37]]}}, "density": {"method": "The volume that VASP's r²SCAN+rVV10 gave after the learned potential's quench.", "known_error": "It was 4% from the measured density (root mean square) in 45 oxide glasses and dense films.", "g_per_cm3": 3.78}, "thermal_conductivity": {"method": "Calculated by the harmonic theory of Allen and Feldman, in r²SCAN+rVV10 without spin, by our plane-wave PAW DFT code. That relaxed the cell's atoms again at its volume, to 0.003 eV/Å, and found its force constants by perturbation theory, at 500 eV and Γ. They were interpolated to 4×4×4 wavevectors, with the long-ranged forces of the Born charges. A mode's diffusivity sums its couplings to the others by the heat flux, and we gave that sum's delta function a Gaussian's standard deviation of 1.3 meV, which is four spacings of the lower half of the modes. The modes have Bose–Einstein statistics, and the structure is frozen at every temperature. Anharmonicity, the long free paths of sound waves, any electrons' heat and a film's interfaces are left out.", "known_error": "It usually reads low, and it failed its check on films. For about 55 bulk oxide glasses at room temperature, it gave a median 0.8 of the measured value, and 0.65 to 1.1 for eight in ten. About a quarter of those were measured as diffusivities, which we multiplied by our own heat capacities. For 19 oxide and nitride films the median was 0.8 too, but that range was 0.5 to 1.6, and it predicted the changes between one laboratory's films no better than assuming none. In–Zn and In–Ga–Zn oxides read 0.45 to 0.75, and no oxide of Hf or Zr could be checked. Other temperatures are nearly unchecked, and the cold values can be much lower still, as Si₃N₄'s was at 100 K.", "at_300_k_w_per_m_k": 0.537, "along_x_y_and_z_at_300_k_w_per_m_k": [0.529, 0.478, 0.604], "by_temperature_w_per_m_k": {"100 K": 0.309, "150 K": 0.399, "200 K": 0.46, "250 K": 0.504, "300 K": 0.537, "400 K": 0.583, "500 K": 0.612, "600 K": 0.631}}, "dielectric_response": {"method": "Perturbation theory in r²SCAN+rVV10 by our DFT code, on a shifted 2×2×2 mesh, with the ions' part from the harmonic modes at Γ. One soft mode can dominate that part in a cell.", "known_error": "These weren't themselves checked against measurements. In 356 oxide cells both constants were a median 2% above those of a method in VASP, whose static constant erred by about 25% against measured oxides. That one was 1.6 to 1.8 times too high for five of nine films with much La or Zr, and only 0.4 to 0.6 of the four highest measured constants, those of Nb₂O₅, SrTa₂O₆, LaLuO₃ and a bismuth borate.", "electronic_dielectric_constant": 2.83, "static_dielectric_constant": 9.06, "mean_born_charges_e": {"Ba": 2.68, "O": -1.88, "Si": 3.18, "Zr": 4.53}}, "run_times": ["r²SCAN+rVV10 relaxation, perturbation theory with a field and Allen–Feldman sums in our DFT code (99 atoms): 470 s on 16 vCPUs (AMD EPYC)."]}